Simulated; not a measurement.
{"formula": "HgBeS2", "space_group": "Pna2_1", "property": "spontaneous polarisation and its reversal", "method": {"name": "r²SCAN, by the Berry phase along a path from a relaxed non-polar structure, at 0 K", "program": "The DFT code, with our own scripts for that structure, the path, the branch and the barrier", "known_error": "In our tests on 22 ferroelectric phases, the polarisation at 0 K was typically 28% from the one measured at finite temperature and usually too high, by half or more in all five with barriers under 5 meV per atom. At worst it was 6.6 times the measured one in SrBi₂Ta₂O₉ and 3.5 times in Sn₂P₂S₆, or 1.9 and 2.3 times other published values, which we took up only after seeing those misses. No measurement tests the barrier or the field."}, "notes": ["The polarisation is the change from the reference, a non-polar structure halfway to the reversed crystal, on the one branch that the Berry phase follows over 7 points of a path from there to the crystal, which are interpolated and not relaxed. It is the charge that this route carries, and one that moves other atoms, or turns whole molecules, can give another size or the opposite sign.", "The reference was relaxed with its symmetry held, and is given with its own axes, origin and order of sites.", "The shifts of the crystal's sites run from the reference to the crystal, and are measured from the mean of the S atoms.", "The reference is the top of the path. Another route could be easier.", "The ideal field comes from the path's steepest slope of the energy against the polarisation, with the whole crystal turning over at once. Real crystals switch at far lower fields, by moving the walls between domains, if they don't break down first.", "Of six far references that were found, DFT was given only the two that a learned potential, PET-OMat, chose after relaxing each itself. No value here is the potential's.", "References were sought only in the crystal's primitive cell. An antipolar order that needs a larger cell wasn't tried, and could lie far lower, even below the crystal.", "The tests that give the known error had no compound of Hg.", "Beside a near reference, a far one is taken for the top of the polar well only where a firm path with a low barrier leads to it.", "The values leave out spin–orbit coupling.", "The remaining notes are on the crystal's structure and ground state.", "The gap in r²SCAN is typically 20 to 30% too narrow, by our tests."], "caution": "Some of these results are doubtful; see the notes after them.", "structure": {"cell": {"a": 6.446, "b": 7.65, "c": 6.249}, "sites": [["Hg", "4a", 0.0867, 0.1249, 0], ["Be", "4a", 0.0701, 0.6254, 0.0065], ["S", "4a", 0.0507, 0.5936, 0.6683], ["S", "4a", 0.1122, 0.1553, 0.5956]], "relaxed_in": "r²SCAN", "starting_structure": "a calculated one from the Alexandria database"}, "values": {"spontaneous_polarisation_μC_per_cm2": 66.3, "switching_barrier_upper_bound_meV_per_atom": 168, "polar_well_depth_upper_bound_meV_per_atom": 168, "ideal_switching_field_upper_bound_MV_per_cm": 30.3, "its_components_along_the_axes_μC_per_cm2": {"c": -66.3}, "quanta_between_branches_μC_per_cm2": {"c": 32.5}, "shifts_along_the_polarisation_Å": {"Hg": 0.82, "Be": 0.78, "S1": -0.23, "S2": 0.23}, "reference_band_gap_eV": 2.05, "reference_energy_above_the_crystal_meV_per_atom": 168, "reference_structure": {"space_group": "Pnma", "cell": {"a": 6.566, "b": 6.961, "c": 7.778}, "sites": [["Hg", "4c", 0.0794, 0.25, 0.1018], ["Be", "4c", 0.074, 0.25, 0.6321], ["S", "4c", 0.3821, 0.25, 0.6628], ["S", "4c", 0.451, 0.25, 0.1009]]}}, "ground_state": {"method": "r²SCAN", "program": "dft", "energy_above_hull_meV_per_atom": 44, "magnetic_order": "none"}, "notes_on_the_results": {"notes": ["The path has a gap at every point that was calculated.", "Another reference, in space group Pnma, lies 336 meV per atom above the crystal. It gives no polarisation, since it has no gap, or one under 0.15 eV, in r²SCAN (whose gaps are usually too narrow).", "The search went on to far references, which take a large shear, or a shift of over 1.2 Å for some atom or 0.56 Å as a root mean square. Their paths' values are printed only for comparison, since a real crystal may well not switch by so long a route.", "A far one, in space group C222_1, lies 109 meV per atom above the crystal. Its unrelaxed path's barrier is 212 meV per atom, and it carries 31.1 μC/cm².", "A far one, in space group P2/c, lies 238 meV per atom above the crystal. Its unrelaxed path's barrier is 331 meV per atom, and it carries 63.6 μC/cm²."]}, "run_times": {"this_property": ["r²SCAN relaxation, 4 runs (16 atoms): from 23 s (32 k-points, 2 steps) to 87 s (32 k-points, 14 steps) on 4 vCPUs (Intel Xeon), summing to 3.8 min.", "r²SCAN relaxation, 6 runs (16 atoms): from 9 s (36 k-points, 2 steps) to 47 s (36 k-points, 14 steps) on 16 vCPUs (Intel Xeon), summing to 2.3 min.", "r²SCAN single point (16 atoms, 300 k-points): 14 s on 16 vCPUs (Intel Xeon).", "r²SCAN single point (16 atoms, 128 k-points): 26 s on 4 vCPUs (Intel Xeon).", "r²SCAN single point with band energies, 4 runs (16 atoms): from 6 s (36 k-points, bands at 49 k-points) to 16 s (36 k-points, bands at 66 k-points) on 16 vCPUs, summing to 51 s.", "r²SCAN single point with band energies, 4 runs (16 atoms): from 12 s (32 k-points, bands at 7 k-points) to 36 s (32 k-points, bands at 25 k-points) on 4 vCPUs (Intel Xeon), summing to 87 s.", "r²SCAN single point with Berry-phase polarisation, 9 runs (16 atoms): from 23 s (150 k-points) to 55 s (180 k-points) on 4 vCPUs (Intel Xeon), summing to 6.7 min.", "r²SCAN single point with Berry-phase polarisation, 18 runs (16 atoms): from 8 s (150 k-points) to 28 s (180 k-points) on 16 vCPUs, summing to 5.0 min.", "The learned potential PET-OMat, screening of polarisation-switching paths (16 atoms, 6 paths): 53 s on 4 vCPUs (AMD EPYC).", "Together these used 3.1 vCPU-hours."]}}